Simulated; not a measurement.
{"formula": "CaMg2(SO4)3", "space_group": "P6_3/m", "property": "electric field gradients and quadrupole couplings", "method": {"name": "r²SCAN", "program": "dft", "known_error": "In our tests on 74 crystals, 83 quadrupole couplings of various elements lay typically 10% from the measured ones, and within 25% four times in five, though small ones can be far off."}, "notes": ["The gradients are for atoms at rest. Vzz is the tensor's principal value of largest size. A coupling is the size of eQVzz/h, for the isotope's tabulated quadrupole moment Q (Stone, IAEA, INDC(NDS)-0833, 2021). A site's number counts its element's sites in the structure's order.", "The remaining notes are on the crystal's structure and ground state.", "The gap in r²SCAN is typically 20 to 30% too narrow, by our tests."], "values": {"sites": {"Ca": {"Vzz_1e21_V_per_m2": -5.33, "asymmetry": 0.0, "isotope": "43Ca", "quadrupole_coupling_size_MHz": 5.26, "highest_NQR_line_MHz": 1.13}, "Mg": {"Vzz_1e21_V_per_m2": 0.038, "asymmetry": 0.0, "Vzz_axis": "along c", "isotope": "25Mg", "quadrupole_coupling_size_MHz": 0.182, "highest_NQR_line_MHz": 0.055}, "S": {"Vzz_1e21_V_per_m2": -0.83, "asymmetry": 0.61, "isotope": "33S", "quadrupole_coupling_size_MHz": 1.4, "highest_NQR_line_MHz": 0.74}, "O1": {"Vzz_1e21_V_per_m2": 13.4, "asymmetry": 0.18, "isotope": "17O", "quadrupole_coupling_size_MHz": 8.27, "highest_NQR_line_MHz": 2.46}, "O2": {"Vzz_1e21_V_per_m2": 14.1, "asymmetry": 0.18, "isotope": "17O", "quadrupole_coupling_size_MHz": 8.75, "highest_NQR_line_MHz": 2.61}, "O3": {"Vzz_1e21_V_per_m2": 13.8, "asymmetry": 0.11, "isotope": "17O", "quadrupole_coupling_size_MHz": 8.54, "highest_NQR_line_MHz": 2.56}}}, "structure": {"cell": {"a": 8.323, "c": 7.381}, "sites": [["Ca", "2b", 0, 0, 0], ["Mg", "4f", "1/3", "2/3", 0.0484], ["S", "6h", 0.3624, 0.033, 0.25], ["O", "6h", 0.0441, 0.203, 0.25], ["O", "6h", 0.1254, 0.5235, 0.25], ["O", "12i", 0.1442, 0.7052, 0.5854]], "relaxed_in": "r²SCAN", "starting_structure": "a calculated one from the Materials Project"}, "ground_state": {"method": "r²SCAN", "program": "dft", "energy_above_hull_meV_per_atom": 6, "magnetic_order": "none"}, "run_times": {"this_property": ["r²SCAN single point with electric field gradients (36 atoms, 5×5×5 k-mesh): 7 s on 16 vCPUs (AMD EPYC)."]}}